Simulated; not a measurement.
{"material": "P6₃/mmc Ti(0001) on P6₂22 NbGe₂(0001)", "family": "joints between two conductors", "design": {"substrate": "NbGe2", "film": "Ti", "fit": 1}, "method": "One abrupt interface between two stoichiometric slabs in vacuum, at 0 K, with the film strained to the substrate. Indices are on the axes of each space group's standard setting. Each crystal was relaxed beforehand in r²SCAN+rVV10 in VASP. The learned potential PET-MAD ranked its faces and endings, and with D3 chose the arrangement, and but for magnetic metals and some other magnets set the film's thinning and inner displacements and each slab's far face, which DFT holds as they are. r²SCAN+rVV10 in our DFT code (PAW, 480 eV, dipole correction) relaxed up to 6 Å on each side of the interface, and the same atoms of each slab alone, for up to three pairs of endings. The values are those of the pair with the highest work of separation less the cost of its two cuts, which is the potential's less what the bare slabs gain in DFT.", "check_against_measurements": {"summary": "The works were compared with published values for 30 pairs. The 6 pairs of solid elements, whose values rest on estimated surface energies, were 0.27 J/m² off (root mean square), but the 24 of a metal on a carbide, nitride or boride, mostly measured as liquid drops and then raised by 28% (the median by which the solid metals' calculated surface energies exceed their liquids' measured surface tensions), were 1.3 J/m² too high on average, and their differences hardly beat predicting none (1.15 against 1.26 J/m²). The work functions of 41 faces, nearly all of elements, were 0.31 eV off, and 0.11 eV too low on average. Works between other compounds, and the distance, are unchecked. About a fifth of the library was added after this comparison: most of its magnets, ordered alloys and semimetals, every crystal of over 24 atoms, and those with Pr, Nd or a noble gas.", "properties": {"work of separation": {"bar": "missed, with an error in a change of 1.18 J/m², against a bar of 0.45 and 1.44 for predicting no change", "least_change_taken_as_resolved": "1.45 J/m²"}, "contact potential": {"bar": "missed, with an error in a change of 0.41 eV, against a bar of 0.30 and 0.82 for predicting no change", "least_change_taken_as_resolved": "0.45 eV"}}}, "warnings": ["Nothing tests how far the two crystals would react in time, or whether this interface could be grown. Other faces, endings or oxygen contents can give very different values."], "substrate": {"formula": "NbGe2", "space_group": "P6_222", "lattice_lengths_A": [4.957, 4.957, 6.768], "face": "(0001)", "cells_in_the_ending": 1, "outer_planes_before_relaxing": "NbGe₂, NbGe₂ at 2.3 Å", "on_the_relaxed_bare_face": "each element's outermost atom lies at a depth of 0.0 Å for Ge and 0.2 Å for Nb", "bare_work_function_eV": 4.3}, "film": {"formula": "Ti", "space_group": "P6_3/mmc", "lattice_lengths_A": [2.93, 2.93, 4.638], "face": "(0001)", "cells_in_the_ending": 1, "outer_planes_before_relaxing": "Ti, Ti at 2.3 Å", "note": "The lattice lengths are the unstrained crystal's, and the bare levels the strained film's.", "bare_work_function_eV": 4.79}, "fit": "3 cells of Ti(0001) on 1 of NbGe₂(0001), with [01-10] along [11-20], in 21.3 Å² and 33 atoms; the film is strained by −2.3% and −2.3% in the plane and +1.5% along its normal", "values": {"work_of_separation_J_per_m2": 4.9, "shortest_distance_across_A": 2.67, "contact_potential_eV": 0.49}, "standard_errors": {}, "definitions": {"work_of_separation_J_per_m2": "The energy to part the interface into two relaxed slabs, with the film still strained.", "shortest_distance_across_A": "The shortest distance between an atom of the substrate and one of the film.", "contact_potential_eV": "The film's work function less the substrate's, on the bare faces that join."}, "search": ["the learned potential PET-MAD, with D3's dispersion, relaxed 32 placings, and has a work of separation of 5.05 J/m² for this one", "NbGe₂ ends, before relaxing and in one cell of its face, in NbGe₂, NbGe₂ at 2.3 Å", "Ti ends, before relaxing and in one cell of its face, in Ti, Ti at 2.3 Å"], "other_endings": [], "bonding": "shortest distance across 2.67 Å (Ti–Ge, the film's atom first); contacts within 1.17 times their covalent radii and 0.7 Å of both atoms' shortest: Ti–Ge 28.2 per nm² at 2.67–2.83 Å, Ti–Nb 14.1 per nm² at 2.88–2.96 Å", "structure": {"cell_A": [[4.957, 0.0, 0.0], [-2.478, 4.293, 0.0], [0.0, 0.0, 36.0]], "symbols": "Nb Ge Ge Nb Ge Ge Nb Ge Ge Nb Ge Ge Nb Ge Ge Nb Ge Ge Ti Ti Ti Ti Ti Ti Ti Ti Ti Ti Ti Ti Ti Ti Ti", "substrate_atoms": 18, "positions_from_the_learned_potential_A": [[2.48, 0.0, 6.81], [2.46, 2.82, 6.57], [0.01, 1.47, 6.58], [1.24, 2.15, 8.96], [-1.29, 3.57, 8.9], [3.76, 0.72, 8.91], [3.72, 2.15, 11.17], [1.26, 3.59, 11.17], [1.21, 0.7, 11.17], [-0.0, 4.29, 13.42], [2.48, 2.88, 13.43], [-0.01, 1.41, 13.43], [1.23, 2.14, 15.68], [-1.26, 3.62, 15.68], [3.74, 0.66, 15.68], [-1.21, 2.14, 17.81], [1.25, 3.53, 18.01], [1.27, 0.76, 18.01], [-0.34, 3.56, 29.43], [0.49, 2.13, 27.22], [-0.33, 3.57, 24.83], [0.47, 2.13, 22.47], [-0.34, 3.62, 20.12], [-0.34, 0.7, 29.43], [-1.99, 3.56, 27.22], [-0.33, 0.71, 24.83], [-1.98, 3.59, 22.49], [-0.33, 0.66, 20.11], [2.14, 2.13, 29.43], [2.97, 0.7, 27.22], [2.15, 2.14, 24.83], [2.98, 0.69, 22.49], [2.13, 2.14, 20.23]], "relaxed_positions_A": [[2.48, 0.0, 6.81], [2.46, 2.82, 6.57], [0.01, 1.47, 6.58], [1.24, 2.15, 8.96], [-1.29, 3.57, 8.9], [3.76, 0.72, 8.91], [3.72, 2.15, 11.17], [1.26, 3.59, 11.17], [1.21, 0.7, 11.17], [-0.0, 4.3, 13.43], [2.48, 2.89, 13.44], [-0.0, 1.42, 13.44], [1.23, 2.16, 15.71], [-1.28, 3.63, 15.69], [3.75, 0.68, 15.69], [-1.2, 2.15, 17.84], [1.23, 3.53, 18.05], [1.27, 0.76, 18.06], [-0.33, 3.53, 29.52], [0.5, 2.1, 27.32], [-0.33, 3.54, 24.93], [0.45, 2.1, 22.52], [-0.35, 3.58, 20.2], [-0.33, 0.67, 29.52], [-1.98, 3.53, 27.32], [-0.33, 0.68, 24.93], [-1.96, 3.57, 22.55], [-0.34, 0.65, 20.18], [2.15, 2.1, 29.52], [2.97, 0.67, 27.32], [2.15, 2.11, 24.93], [3.0, 0.64, 22.53], [2.14, 2.12, 20.32]], "largest_force_eV_per_A": 0.027}, "run_times": ["structure search with the learned potential PET-MAD and D3 (33 atoms): 68 s on 16 vCPUs (AMD EPYC).", "r²SCAN+rVV10 relaxation of a slab in our DFT code, 3 runs (15 to 33 atoms): 22 to 180 s each on 16 vCPUs (AMD EPYC, Intel Xeon).", "r²SCAN+rVV10 single point of a slab in our DFT code, 3 runs (15 to 33 atoms): 23 to 51 s each on 16 vCPUs (AMD EPYC, Intel Xeon)."]}